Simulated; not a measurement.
{"formula": "Y5Sc3As8", "space_group": "R-3m", "property": "band gap", "method": {"name": "HSE06, without phonons or spin–orbit coupling", "program": "dft", "known_error": "In our tests HSE06 closed several narrow gaps, of up to 0.3 eV, and an optical one of 0.75 eV. A zero can also be false where the real crystal has a lower symmetry."}, "structure": {"cell": {"a": 8.063, "c": 19.725}, "sites": [["Y", "3a", 0, 0, 0], ["Y", "3b", 0, 0, 0.5], ["Y", "9d", 0.5, 0, 0.5], ["Sc", "9e", 0.5, 0, 0], ["As", "6c", 0, 0, 0.2549], ["As", "18h", 0.1634, 0.8366, 0.5866]], "relaxed_in": "r²SCAN", "starting_structure": "a calculated one from the Alexandria database"}, "values": {"band_gap_eV": 0.0}, "ground_state": {"method": "r²SCAN", "program": "dft", "energy_above_hull_meV_per_atom": 22, "band_gap_eV": 0.0, "magnetic_order": "none"}, "notes_on_the_results": {"notes": ["The valence and conduction bands overlap, by at least 0.22 eV."]}, "run_times": {"this_property": ["HSE06 single point with band energies (16 atoms, 50 k-points, bands at 5 k-points): 53 s on 16 vCPUs (AMD EPYC)."]}}